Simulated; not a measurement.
{"formula": "Y3CoZn2", "space_group": "Pnma", "property": "altermagnetism and spin splitting", "method": {"name": "r²SCAN", "program": "dft", "known_error": "Its classing of a given order agreed with a second analysis for all 137 antiferromagnets in our tests, so it is as sure as the calculated order and structure."}, "notes": ["These values belong to the calculated collinear order, which may well not be the real one, and another order would have others.", "In the calculated order, spins are opposed in all of the Co–Co pairs at 4.71 Å and in none at 4.93 Å. The real crystal's pattern can be another.", "The remaining notes are on the crystal's structure and ground state.", "r²SCAN puts the magnetic metals Cr, Fe and Co too low in energy beside many of their compounds, so one that has been made can seem unstable, most of all where that element is among its competing phases.", "A non-collinear magnetic order, of which none was calculated, may be lower.", "r²SCAN can give a metal moments that are too large, or that the real one lacks, and can choose the wrong order."], "caution": "The crystal's structure or ground state is in some doubt; see the notes after the results.", "values": {"is_altermagnet": false, "largest_spin_moment_within_a_sphere_μB": 1.55, "best_other_order_less_best_altermagnet_meV_per_magnetic_atom": -9.0}, "structure": {"cell": {"a": 12.435, "b": 4.933, "c": 8.58}, "sites": [["Y", "4c", 0.0843, 0.25, 0.0916], ["Y", "4c", 0.2506, 0.25, 0.7514], ["Y", "4c", 0.4146, 0.25, 0.0762], ["Co", "4c", 0.1501, 0.25, 0.4147], ["Zn", "4c", 0.3433, 0.25, 0.4173], ["Zn", "4c", 0.501, 0.25, 0.7537]], "relaxed_in": "r²SCAN", "starting_structure": "a calculated one from the Alexandria database"}, "ground_state": {"method": "r²SCAN", "program": "dft", "energy_above_hull_meV_per_atom": 29, "magnetic_order": "antiferromagnetic"}, "notes_on_the_results": {"notes": ["It isn't an altermagnet, since an inversion takes one spin's atoms to the other's, which makes the two spins' bands the same at every k-point. Of the orders that were searched, the best altermagnet lies 9 meV per Co higher. That compares the best order of each sort on the structure and k-points of the search's rougher runs, and so leaves out what each gains by relaxing.", "The remaining notes are on the crystal's structure and ground state.", "The crystal's relaxation moved far from the starting structure."]}}